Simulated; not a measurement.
{"formula": "KLaUS4", "space_group": "Imma", "property": "relaxed structure and formation energy", "method": {"name": "r²SCAN+rVV10", "program": "dft", "known_error": "On compounds of Pa to Cm in our tests, with or without rVV10, it missed over 50 measured formation enthalpies by 0.07 to 0.08 eV per atom and 147 volumes by 2.2% on average. Its competing phases and elements may have used any of our builds. Put on one zero, their energies agreed within 0.13 meV per atom in nine of ten, but about one magnetic run in fifty ended in another state."}, "notes": ["A learned potential took the relaxation's first steps, and DFT finished it. No distortion of lower symmetry was looked for, except any that an order of spins or orbitals brings, so the crystal may be unstable against one.", "The values with spin–orbit coupling rest on a further run, with no atom moved and the spins started along c. All the others leave it out. With Pa to Cm we haven't tested the coupling's effect on the formation energy against measurement, and it can differ much between functionals and between programs.", "The hull is built from a list of measured and predicted phases of these elements, in the same method. Most of those were relaxed by a learned potential and then loosely by DFT, which in a few left the potential's cell as it was.", "In our tests the cohesive energies of Th to Cm missed by up to 1 eV per atom.", "A label such as S1 counts that element's sites, in the structure's order.", "The formation energy is relative to bcc K, double hcp La, α-U and orthorhombic S₈.", "Our list of phases has no other structure of this formula, so none was compared.", "A partly filled 5f shell has several states in r²SCAN, and a calculation can end in one that is up to 0.1 eV per atom above the lowest, with another gap and another ranking of the magnetic orders.", "The moments on uranium are the spins alone, without the orbital moment, which opposes the spin and is usually as large or larger. The real moments on uranium, and their order, may be quite different, or they may vanish.", "Uranium has no stable isotope, so this crystal is radioactive.", "Its gap is called direct or indirect in the zone of the magnetic cell, which is twice as large as the crystal's primitive cell and folds its bands. r²SCAN puts the filled 5f levels of uranium too high and the empty ones too low, so the real gap may be much wider than r²SCAN's.", "Its two gaps alone don't show whether spin–orbit coupling has inverted the bands.", "With spin–orbit coupling a gap in r²SCAN+rVV10 is usually too narrow, unless the bands are inverted, so it needn't be nearer the real one than the gap without.", "r²SCAN+rVV10 can choose the wrong magnetic order, or give one to a crystal that really has none."], "values": {"formation_energy_eV_per_atom": -1.955, "energy_above_hull_meV_per_atom": 121, "cohesive_energy_eV_per_atom": 5.31, "band_gap_eV": 0.65, "gap_is_direct": false, "least_direct_gap_eV": 0.68, "density_g_per_cm3": 4.11, "volume_Å3_per_atom": 31.38, "magnetic_order": "antiferromagnetic", "kind_of_order_is_decided_in_this_method": true, "net_moment_μB_per_formula_unit": 0.0, "formation_energy_with_spin_orbit_eV_per_atom": -1.955, "band_gap_with_spin_orbit_eV": 0.25, "dimensions_of_bonding": 3, "is_polar": false, "nearest_neighbours_Å": {"U–S": 2.69, "La–S": 2.89, "K–S": 2.98}, "neighbours": {"K": "4 S (2 at 2.98 and 2 at 3.02 Å) [KS₄ tetrahedron, angles 102 to 117°]", "La": "6 S (4 at 2.89 and 2 at 2.91 Å) [LaS₆ octahedron, angles 78 to 102°]", "U": "6 S (2 at 2.69 and 4 at 2.75 Å) [US₆ octahedron, angles 80 to 100°]", "S1": "2 U at 2.75 Å, 1 La at 2.91 Å and 1 K at 3.02 Å", "S2": "1 U at 2.69 Å, 2 La at 2.89 Å and 1 K at 2.98 Å"}, "lowest_mixture_of_other_formulas": [{"formula": "La2US5", "space_group": "Pnma", "share_of_atoms": 0.571, "formation_energy_eV_per_atom": -2.323, "structure_is_from": "the Materials Project"}, {"formula": "K2US3", "space_group": "C2/m", "share_of_atoms": 0.429, "formation_energy_eV_per_atom": -1.746, "structure_is_by_analogy": true}], "energy_above_that_mixture_meV_per_atom": 121}, "structure": {"cell": {"a": 8.386, "b": 8.705, "c": 12.036}, "sites": [["K", "4e", 0, 0.25, 0.6288], ["La", "4a", 0, 0, 0], ["U", "4c", 0.25, 0.25, 0.25], ["S", "8h", 0, 0.0459, 0.2396], ["S", "8i", 0.2232, 0.25, 0.0269]], "relaxed_in": "r²SCAN+rVV10", "before_relaxation": {"source": "a calculated one from the Alexandria database", "space_group": "Imma", "cell": {"a": 8.304, "b": 8.723, "c": 12.216}, "sites": [["K", "4e", 0, 0.25, 0.6292], ["La", "4a", 0, 0, 0], ["U", "4c", 0.25, 0.25, 0.25], ["S", "8h", 0, 0.0465, 0.237], ["S", "8i", 0.2243, 0.25, 0.0302]]}}, "notes_on_the_results": {"notes": ["Through its 6 S, La shares edges with 2 La and 4 U. Through its 6 S, U shares edges with 4 La and 2 U. That count leaves out K."]}, "run_times": {"relaxation_and_ground_state": ["The learned potential PET-OMat, first guess at the structure, which DFT may not use (14 atoms): 11 s on 4 vCPUs (Intel Xeon).", "r²SCAN+rVV10 single point, 6 runs (14 atoms): from 13 s (3×3×3 k-mesh, light settings) to 43 s (32 k-points, spin-polarised, light settings) on 4 vCPUs (Intel Xeon), summing to 2.7 min.", "r²SCAN+rVV10 single point, 8 runs (spin-polarised): from 14 s (14 atoms, 108 k-points) to 3.7 min (28 atoms, 64 k-points) on 16 vCPUs (Intel Xeon), summing to 6.4 min.", "r²SCAN+rVV10 relaxation (14 atoms, 48 k-points, spin-polarised, 5 steps): 95 s on 16 vCPUs (Intel Xeon).", "r²SCAN+rVV10 relaxation (28 atoms, 24 k-points, spin-polarised, 7 steps): 27 min on 32 vCPUs (Intel Xeon).", "r²SCAN+rVV10 relaxation, with its SCF unconverged (28 atoms, 24 k-points, spin-polarised, 1 step): 9.1 min on 16 vCPUs (Intel Xeon).", "r²SCAN+rVV10 single point with band energies, 4 runs (28 atoms, spin-polarised): from 49 s (15 k-points, bands at 10 k-points) to 5.5 min (64 k-points, bands at 78 k-points) on 16 vCPUs (Intel Xeon), summing to 12 min.", "r²SCAN+rVV10+SOC single point with band energies, 2 runs (28 atoms, 15 k-points): 2.4 min (with a search for the band edges over many further k-points) and 2.5 min (bands at 10 k-points) on 16 vCPUs (Intel Xeon).", "Together these used 24 vCPU-hours."]}}